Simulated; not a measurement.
{"material": "amorphous SiO₂/largely crystalline HfO₂ with an oxide layer of 75% Y and 25% Mg", "family": "dipole layers between amorphous silica and largely crystalline hafnia", "design": {"dopant": "Mg", "codopant": "Y", "share": 75}, "added_cations_1e14_per_cm2": {"Mg": 1.81, "Y": 5.44}, "method": "Learned potentials made this structure. NEP89 quenched the two films, and PET-MAD relaxed them, and then, with every mass set to 25 u, melted the middle of the stack at 5000 K, held it at 3200 K for 4.5 ps, cooled it to 1400 K in 9 ps and then to 100 K, and relaxed it. r²SCAN at 500 eV (PAW, Γ point, dipole correction) then relaxed it for up to 12 steps, towards 0.12 eV/Å. Atoms tagged 0 stayed where the potentials put them, and those tagged 2 moved as one body. The undoped stacks' and crystalline oxides' values were calculated beforehand in the DFT code, with the same PAW files. A threshold shift is the vacuum step of a blank, which is the same stack with a layer of HfO₂, less this stack's.", "check_against_measurements": "This method missed its check: for six elements, differences between mean shifts were 0.32 V off, where 0.25 was allowed and predicting no change gives 0.44. That supports a large change's direction, and not its size. The other quantities are unchecked. Measured with Y alone, in other stacks: −0.14 V for 0.1 nm of its oxide, and −0.22 V for 0.7 nm (Zheng et al., IEEE Transactions on Electron Devices, 2022).", "limits": "There is no silicon channel, gate metal or fixed charge, and the layer was put at the interface by hand. The potentials have no explicit long-range electrostatics. PET-MAD's energies favour large dipoles more than r²SCAN's do, so it probably exaggerates differences between layers. The slab's free faces can set its gap. The melt's height is fixed by an assumed volume for each oxide, which the added thickness mostly repeats.", "note": "This is one small glass. Its step scatters from glass to glass by 0.6 to 1.2 V, depending on the layer, so only the mean of many is a prediction. A state's shares are as the DFT code divides it among the atoms, and another division would give other shares.", "zero_of_the_shifts": "The blank only adds HfO₂ to HfO₂, which should shift nothing, yet its vacuum step lies 0.26 ± 0.05 V from that of the stack with no layer, for an unknown cause. So the zero of these shifts is unsure by about that much, and those from the blank were mostly more negative than the measured ones.", "threshold_shift_of_all_cells_V": {"mean": -0.417, "standard_error": 0.074, "cells": 127, "mean_from_the_stack_with_no_layer": -0.151}, "r2SCAN": {"vacuum_step_hafnia_less_silica_eV": -0.183, "slab_gap_eV": 4.322, "highest_filled_state_shares": {"Si": 0.0, "O": 0.95, "Hf": 0.05, "Y": 0.0, "Mg": 0.0}, "lowest_empty_state_shares": {"Si": 0.31, "O": 0.66, "Hf": 0.01, "Y": 0.01, "Mg": 0.01}, "threshold_shift_V": -1.057, "largest_force_left_eV_per_angstrom": 0.111, "dopants": {"Mg": {"effective_coordination_number": 4.59, "oxygen_bond_angstrom": 2.057, "share_of_its_oxygens_on_Si": 0.62, "share_of_its_oxygens_on_Hf": 0.25}, "Y": {"effective_coordination_number": 5.59, "oxygen_bond_angstrom": 2.285, "share_of_its_oxygens_on_Si": 0.62, "share_of_its_oxygens_on_Hf": 0.5}}, "Si_O_Si_bridges": 39, "oxygens_on_one_Si": 17, "O_O_bonds": 0}, "structure_from_the_learned_potentials": {"cell_angstrom": [10.5, 10.5, 29.0], "elements": "Si Si O O O O Si Si O Si Si Si O O Si O O O O O Si Si Si O Si Si O O Si Si O Si O O O O O Si Si O O O O O O O O O O O Si O Si O O O Si O O O Si O O O O O O O O Si Si O O O O O Hf Hf Hf O O O Hf O O O O O Hf O Hf O Hf O O O O Hf O O Hf O Hf Hf Hf O O Hf Hf O Hf O O O O O Hf O O O O O Hf Hf Hf O Hf O Hf O O O O O O Hf O O O O O Hf O Hf O O Y O O O O Y Y Mg Y O Mg O O O Y Y O", "tags": "1110111010001000001010101001111100010000111001100100101001011110011001011121111112121222212121211222122211121122221211122121211222111122222211211111111111111111111", "positions_angstrom": [[1.472, 0.285, 12.023], [8.052, 1.1, 9.312], [2.216, 5.871, 9.851], [2.651, 1.291, 7.328], [2.221, 2.553, 16.421], [8.697, 1.9, 13.042], [3.965, 9.408, 12.435], [8.625, 1.405, 6.219], [6.579, 7.372, 12.459], [2.862, 2.906, 7.259], [1.826, 6.92, 8.612], [10.411, 3.842, 6.169], [3.013, 0.246, 12.662], [6.499, 3.457, 7.492], [7.624, 4.631, 7.536], [4.256, 3.054, 6.337], [7.015, 5.874, 6.712], [8.949, 10.359, 5.796], [5.531, 9.858, 12.042], [7.37, 8.236, 5.671], [9.57, 1.937, 11.705], [3.783, 0.12, 7.366], [2.975, 4.284, 10.171], [3.461, 9.398, 6.335], [6.833, 8.833, 11.917], [7.291, 8.768, 8.877], [8.755, 1.414, 7.862], [9.03, 1.129, 17.436], [1.057, 5.514, 11.371], [7.837, 3.804, 10.305], [10.114, 6.011, 11.014], [5.515, 4.176, 12.263], [2.096, 7.242, 5.466], [6.136, 8.044, 7.987], [7.091, 1.838, 5.733], [3.339, 4.085, 14.61], [9.135, 4.276, 7.082], [0.604, 6.722, 5.953], [6.324, 7.329, 6.523], [3.176, 3.6, 8.717], [0.483, 3.685, 14.965], [0.625, 1.678, 12.139], [7.177, 2.402, 9.808], [7.843, 4.937, 9.1], [9.776, 2.42, 5.587], [7.451, 8.252, 10.408], [1.545, 8.365, 9.245], [1.421, 3.504, 6.752], [3.222, 7.095, 7.788], [9.275, 3.39, 10.942], [3.409, 7.758, 6.31], [8.639, 8.682, 7.918], [1.199, 8.266, 16.222], [4.869, 7.239, 5.802], [3.41, 8.686, 11.069], [10.0, 7.893, 5.688], [8.78, 8.806, 6.269], [1.741, 0.142, 10.412], [7.026, 10.352, 9.125], [6.954, 4.57, 11.458], [2.018, 3.889, 15.506], [5.764, 2.844, 13.157], [1.646, 3.975, 11.044], [5.224, 0.85, 7.141], [3.758, 9.966, 8.827], [4.336, 4.225, 11.055], [5.298, 5.322, 13.385], [0.204, 5.249, 5.332], [0.657, 6.54, 7.57], [2.626, 9.421, 9.863], [5.748, 2.313, 6.62], [9.135, 0.867, 10.502], [3.937, 2.031, 19.014], [6.282, 2.5, 19.89], [7.82, 2.476, 23.662], [8.511, 7.608, 16.587], [7.504, 6.084, 17.519], [5.057, 4.083, 19.483], [5.134, 7.793, 19.554], [6.238, 9.415, 20.139], [6.93, 2.35, 15.848], [2.57, 5.98, 23.656], [10.157, 7.907, 19.485], [10.262, 2.479, 23.605], [8.989, 9.426, 18.822], [7.822, 5.974, 23.657], [2.563, 9.48, 23.66], [10.215, 7.731, 21.648], [8.966, 7.728, 23.235], [2.797, 8.19, 16.058], [6.379, 9.476, 22.135], [0.921, 2.436, 20.08], [8.967, 0.725, 23.237], [8.642, 4.282, 17.674], [7.493, 4.222, 21.845], [0.762, 4.198, 18.133], [0.826, 7.654, 17.741], [3.714, 0.727, 23.235], [4.966, 0.726, 21.65], [7.495, 0.723, 21.849], [2.118, 2.59, 18.478], [4.966, 7.725, 21.648], [3.714, 7.729, 23.232], [3.716, 4.228, 23.237], [10.076, 0.736, 19.387], [6.327, 7.762, 17.924], [8.913, 2.512, 19.535], [1.13, 5.981, 22.129], [7.87, 9.653, 16.964], [5.971, 5.906, 19.945], [6.38, 5.975, 22.134], [7.494, 7.727, 21.847], [4.966, 4.226, 21.652], [10.217, 0.727, 21.649], [0.754, 9.519, 20.058], [10.262, 5.98, 23.602], [2.06, 5.926, 18.226], [6.144, 9.519, 15.806], [6.642, 0.603, 18.018], [2.244, 7.731, 21.841], [2.245, 0.73, 21.844], [3.723, 6.989, 18.408], [6.379, 2.473, 22.135], [7.51, 2.504, 17.833], [1.127, 9.48, 22.13], [0.992, 0.958, 18.004], [5.241, 0.538, 19.393], [10.258, 9.48, 23.604], [1.13, 2.479, 22.132], [2.568, 2.48, 23.661], [0.892, 6.101, 19.947], [0.603, 9.694, 15.825], [0.571, 7.264, 15.1], [5.994, 4.228, 17.704], [5.004, 9.476, 23.603], [8.967, 4.224, 23.232], [5.01, 2.476, 23.609], [5.012, 5.98, 23.608], [7.815, 9.476, 23.668], [2.244, 4.229, 21.845], [3.174, 4.416, 18.985], [9.808, 4.338, 19.449], [10.216, 4.225, 21.647], [4.741, 8.36, 16.59], [8.662, 10.381, 15.256], [7.948, 9.638, 12.738], [9.678, 5.546, 15.141], [2.086, 5.377, 16.265], [4.341, 9.492, 18.435], [7.451, 5.346, 15.572], [5.107, 6.639, 15.657], [7.068, 0.969, 13.98], [3.2, 6.468, 14.265], [6.649, 6.66, 14.239], [9.685, 8.793, 13.971], [8.816, 6.697, 13.596], [8.295, 6.439, 11.696], [0.621, 9.614, 12.687], [3.995, 8.404, 13.656], [8.848, 6.263, 19.186], [0.118, 1.28, 15.965], [5.572, 4.02, 15.298], [1.802, 6.068, 12.646]]}, "structure_after_r2SCAN": {"cell_angstrom": [10.5, 10.5, 29.0], "elements": "Si Si O O O O Si Si O Si Si Si O O Si O O O O O Si Si Si O Si Si O O Si Si O Si O O O O O Si Si O O O O O O O O O O O Si O Si O O O Si O O O Si O O O O O O O O Si Si O O O O O Hf Hf Hf O O O Hf O O O O O Hf O Hf O Hf O O O O Hf O O Hf O Hf Hf Hf O O Hf Hf O Hf O O O O O Hf O O O O O Hf Hf Hf O Hf O Hf O O O O O O Hf O O O O O Hf O Hf O O Y O O O O Y Y Mg Y O Mg O O O Y Y O", "tags": "1110111010001000001010101001111100010000111001100100101001011110011001011121111112121222212121211222122211121122221211122121211222111122222211211111111111111111111", "positions_angstrom": [[1.348, 0.285, 11.953], [8.041, 1.109, 9.308], [2.147, 5.857, 9.812], [2.651, 1.291, 7.328], [1.742, 2.468, 16.018], [8.664, 1.708, 13.154], [3.8, 9.428, 12.482], [8.625, 1.405, 6.219], [6.192, 7.385, 12.311], [2.862, 2.906, 7.259], [1.826, 6.92, 8.612], [10.411, 3.842, 6.169], [2.836, 0.239, 12.692], [6.499, 3.457, 7.492], [7.624, 4.631, 7.536], [4.256, 3.054, 6.337], [7.015, 5.874, 6.712], [8.949, 10.359, 5.796], [5.345, 9.915, 12.056], [7.37, 8.236, 5.671], [9.472, 1.908, 11.794], [3.783, 0.12, 7.366], [2.803, 4.277, 10.127], [3.461, 9.398, 6.335], [6.59, 8.822, 11.827], [7.291, 8.768, 8.877], [8.755, 1.414, 7.862], [8.582, 1.048, 17.157], [0.821, 5.471, 11.257], [7.751, 3.797, 10.308], [9.908, 5.987, 10.831], [5.337, 4.137, 12.129], [2.096, 7.242, 5.466], [6.136, 8.044, 7.987], [7.091, 1.838, 5.733], [3.027, 3.983, 14.29], [9.135, 4.276, 7.082], [0.604, 6.722, 5.953], [6.324, 7.329, 6.523], [3.176, 3.6, 8.717], [0.12, 3.73, 14.524], [0.551, 1.693, 12.145], [7.136, 2.399, 9.761], [7.843, 4.937, 9.1], [9.776, 2.42, 5.587], [7.344, 8.187, 10.373], [1.54, 8.38, 9.212], [1.421, 3.504, 6.752], [3.222, 7.095, 7.788], [9.098, 3.39, 11.119], [3.409, 7.758, 6.31], [8.639, 8.682, 7.918], [0.86, 8.213, 15.934], [4.869, 7.239, 5.802], [3.298, 8.692, 11.102], [10.0, 7.893, 5.688], [8.78, 8.806, 6.269], [1.739, 0.211, 10.356], [7.026, 10.352, 9.125], [6.758, 4.598, 11.333], [1.641, 3.812, 15.106], [5.612, 2.769, 12.932], [1.415, 3.945, 10.892], [5.224, 0.85, 7.141], [3.758, 9.966, 8.827], [4.14, 4.201, 10.998], [5.06, 5.264, 13.241], [0.204, 5.249, 5.332], [0.657, 6.54, 7.57], [2.594, 9.449, 9.852], [5.748, 2.313, 6.62], [9.102, 0.904, 10.51], [3.459, 2.0, 18.617], [5.792, 2.449, 19.516], [7.333, 2.429, 23.281], [8.083, 7.495, 16.287], [7.008, 6.04, 17.228], [4.545, 4.026, 19.108], [4.69, 7.745, 19.153], [5.714, 9.391, 19.772], [6.575, 2.226, 15.596], [2.083, 5.934, 23.275], [9.706, 7.837, 19.138], [9.775, 2.432, 23.224], [8.524, 9.357, 18.532], [7.335, 5.928, 23.276], [2.076, 9.433, 23.278], [9.729, 7.684, 21.267], [8.48, 7.681, 22.854], [2.439, 7.964, 15.827], [5.893, 9.429, 21.754], [0.451, 2.42, 19.689], [8.48, 0.678, 22.856], [8.123, 4.22, 17.44], [7.006, 4.176, 21.464], [0.254, 4.151, 17.694], [0.393, 7.624, 17.421], [3.227, 0.68, 22.854], [4.479, 0.679, 21.269], [7.008, 0.676, 21.468], [1.633, 2.54, 18.069], [4.48, 7.678, 21.267], [3.227, 7.682, 22.851], [3.229, 4.181, 22.856], [9.646, 0.676, 19.038], [5.919, 7.858, 17.535], [8.454, 2.437, 19.244], [0.643, 5.934, 21.748], [7.459, 9.568, 16.724], [5.549, 5.86, 19.5], [5.893, 5.928, 21.753], [7.007, 7.68, 21.466], [4.479, 4.179, 21.271], [9.73, 0.68, 21.268], [0.304, 9.466, 19.687], [9.776, 5.933, 23.221], [1.598, 5.864, 17.874], [5.834, 9.65, 15.37], [6.193, 0.523, 17.71], [1.757, 7.684, 21.46], [1.758, 0.683, 21.462], [3.201, 6.902, 18.246], [5.892, 2.426, 21.754], [7.072, 2.417, 17.62], [0.64, 9.433, 21.749], [0.541, 0.892, 17.644], [4.728, 0.477, 18.997], [9.771, 9.433, 23.223], [0.644, 2.432, 21.751], [2.082, 2.433, 23.28], [0.405, 6.009, 19.577], [0.396, 9.669, 15.473], [0.184, 7.217, 14.846], [5.499, 4.124, 17.349], [4.518, 9.429, 23.221], [8.48, 4.177, 22.851], [4.524, 2.429, 23.228], [4.526, 5.933, 23.227], [7.328, 9.429, 23.286], [1.758, 4.182, 21.464], [2.658, 4.337, 18.636], [9.366, 4.282, 19.099], [9.73, 4.178, 21.266], [4.404, 8.468, 16.089], [8.389, 10.202, 15.055], [7.762, 9.616, 12.533], [9.313, 5.502, 14.936], [1.754, 5.277, 15.914], [3.903, 9.456, 17.941], [7.11, 5.207, 15.31], [4.866, 6.622, 15.476], [6.766, 0.836, 13.848], [2.981, 6.336, 14.114], [6.412, 6.589, 14.05], [9.458, 8.739, 13.702], [8.478, 6.673, 13.359], [8.033, 6.454, 11.477], [0.444, 9.581, 12.441], [3.824, 8.466, 13.748], [8.384, 6.231, 18.85], [-0.362, 1.191, 15.591], [5.269, 3.882, 15.08], [1.58, 6.066, 12.49]]}, "run_times": ["melt and quench of 2 cells with the learned potential PET-MAD, 64 runs (163 atoms): 2,088 to 6,359 s each on 4 vCPUs (AMD EPYC, Intel Xeon).", "r²SCAN relaxation, 127 runs (163 atoms): 118 to 863 s each on 16 vCPUs (AMD EPYC, Intel Xeon).", "HSE06 single point, 4 runs (163 atoms): 732 to 803 s each on 16 vCPUs (AMD EPYC, Intel Xeon)."]}